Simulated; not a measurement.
{"formula": "CaSnSiO5", "space_group": "C2/c", "property": "quasiparticle band gap", "method": {"name": "G₀W₀ from r²SCAN, without phonons or spin–orbit coupling, but for the values that name the coupling", "program": "dft", "known_error": "In our tests on 25 oxides such as SnO₂, CaO and LaAlO₃, G₀W₀ from r²SCAN missed 12 measured band gaps by 0.4 eV on average, either way, and lay 0.3 above 13 edges of absorption."}, "notes": ["For the gap with spin–orbit coupling, each band edge is moved as the coupling moves it in r²SCAN.", "Excitons absorb light below this gap: by some tens of meV in a covalent semiconductor, by up to several tenths of an eV in an oxide, and by 1 to 4 eV where molecular ions or separate groups, such as NO₂⁻ or VO₄³⁻, hold them.", "The DFT code gives the quasiparticle levels, and our own scripts extrapolate them in plane waves and k-points and interpolate them onto a denser mesh of k-points.", "Coordinates of k are in the reciprocal axes of the conventional cell."], "caution": "Some of these results are doubtful; see the notes after them.", "values": {"band_gap_eV": 6.34, "gap_type": "indirect", "valence_top_at": "zone-boundary point k = (0.5, 0.5, 0)", "conduction_bottom_at": "Γ", "least_direct_gap_eV": 6.44, "least_direct_gap_at": "Γ", "numerical_error_eV": 0.07, "quasiparticle_weight_at_valence_top": 0.79, "quasiparticle_weight_at_conduction_bottom": 0.85, "gap_between_the_same_states_in_r²SCAN_eV": 4.25, "gap_between_the_same_states_with_bare_exchange_eV": 14.0, "band_gap_with_spin_orbit_eV": 6.35, "least_direct_gap_with_spin_orbit_eV": 6.44}, "structure": {"cell": {"a": 6.696, "b": 8.902, "c": 7.172, "beta": 113.5}, "sites": [["Ca", "4e", 0, 0.3369, 0.25], ["Sn", "4a", 0, 0, 0], ["Si", "4e", 0, 0.6813, 0.25], ["O", "4e", 0, 0.0876, 0.25], ["O", "8f", 0.1093, 0.2131, 0.628], ["O", "8f", 0.1752, 0.4334, 0.9123]], "relaxed_in": "r²SCAN", "starting_structure": "a measured one from the Crystallography Open Database"}, "ground_state": {"method": "r²SCAN", "program": "dft", "energy_above_hull_meV_per_atom": 0, "band_gap_eV": 4.25, "band_gap_with_spin_orbit_eV": 4.26, "magnetic_order": "none"}, "notes_on_the_results": {"notes": ["Those differ slightly, which adds to the error of any difference between the runs, and can by itself fail a check.", "On 27 k-points, with the screening and the empty bands cut off at 100 eV, G₀W₀'s gap is an unconverged 6.00 eV. Extrapolating the mesh, from 18 and 27 points, changes that by −0.02 eV. Extrapolating the basis, by runs with harder PAW files and cutoffs of up to 260 eV on a coarser mesh, and by a remainder that is fitted to higher cutoffs in small cells, changes it by +0.36 eV. An edge lies between the mesh's points, where the correction is interpolated. The numerical error is about ±0.07 eV, mostly from the basis.", "Spin–orbit coupling changes r²SCAN's gap by under 0.02 eV."]}, "run_times": {"this_property": ["G₀W₀@r²SCAN quasiparticle energies with their ground state, 2 runs (16 atoms, 503 bands, 100 eV screening cutoff): 7 s (3 k-points) and 22 s (18 k-points) on 4 vCPUs (AMD EPYC).", "G₀W₀@r²SCAN quasiparticle energies with their ground state (16 atoms, 3×3×3 k-mesh, 503 bands, 100 eV screening cutoff): 12 s on 16 vCPUs (AMD EPYC).", "G₀W₀@r²SCAN quasiparticle energies with their ground state, 2 runs (16 atoms, 3 k-points): 51 s (545 bands, 105 eV screening cutoff) and 1.7 min (1,010 bands, 165 eV screening cutoff) on 4 vCPUs (AMD EPYC).", "G₀W₀@r²SCAN quasiparticle energies with their ground state (16 atoms, 3 k-points, 1,932 bands, 260 eV screening cutoff): 2.9 min on 16 vCPUs (AMD EPYC).", "r²SCAN single point with band energies (16 atoms, 48 k-points, bands at 12 k-points): 23 s on 4 vCPUs (Intel Xeon Platinum 8124M).", "r²SCAN+SOC single point with band energies (16 atoms, 48 k-points, with a search for the band edges over many further k-points): 11 s on 16 vCPUs (AMD EPYC).", "Together these used 67 vCPU-minutes."]}}